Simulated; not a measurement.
{"property": "binding of a point defect to a dislocation", "host": "GaP", "host_structure": "zinc-blende", "dislocation": "perfect 60° dislocation", "burgers_vector": "1/2⟨110⟩, 3.86 Å long", "line": "⟨110⟩", "glide_plane": "{111}", "core": "Ga core", "form": "glide set, with a 5/7 ring and a single period (rings as seen along the line)", "defect": "Ni in place of Ga", "series": ["Substitutes for Ga, and its vacancy, at the perfect 60° dislocation (Ga core) in GaP, by defect", "Ni in place of Ga at the dislocations of GaP, by dislocation"], "definition": "The defect's energy in the perfect crystal less that at its best place found at the core, each over the same cell without it, so that a positive value means attraction. The defect is defined by the atoms added and removed, and may take any shape. The main value has the Fermi level at the middle of each method's own gap, and on each side the charge that HSE06 makes stable there, among those found. The cores' own bands keep their filling.", "cell": "A periodic cell of 576 atoms, 15.4 Å long along the line, has two straight dislocations of opposite sign. Each lies 19 Å from the nearest other, and the cell was strained to cancel its mean stress, except along the line. They were begun undissociated, and the cell is too small for widely split partials. The two cores are chemically unlike, and can carry opposite charges, which shifts each one's electrostatic potential. One dislocation takes the defect.", "method": "Plane-wave PAW DFT in our DFT code, at 0 K, with no vibrations or spin–orbit coupling. Every run has a cutoff of 330 eV (the middle of its fade, and below the program's default for many elements) and Gaussian smearing of 0.01 eV. r²SCAN relaxed the structures, at its own lattice. The values in HSE06 and a dielectric-dependent r²SCAN hybrid (10.7% exact exchange, which is 1/ε∞ in r²SCAN) are single points on those. Each supercell's energy follows our DFT code's search for lower electronic states, magnetic ones included. The reference is a perfect supercell of 576 atoms with the same length along the line. Forces are under 0.02 eV/Å, at the k-point (¼, ¼, ¼). Charged cells have Kumagai and Oba's correction, with r²SCAN's static permittivity (a mean of 11.4), and the two cells are aligned by the potential at the atoms farthest from the cores. A charge counts only where our own test finds its carriers bound to the defect, and not spread through the cell or along a core. A carrier that only a hybrid's own relaxation would trap is missed.", "search": "At the core the learned potential PET-OMat made 56 relaxations, from unlike sites and from random leaps. At each charge of the main search another learned potential relaxed 35 starts. DFT relaxed 25 structures: the lowest of those and some sites picked for their strain or bonding, and at other charges its own lowest and some with a bond opened. The perfect crystal was searched likewise, with 5 in DFT. At the charge −1 at the core, HSE06 was also run on a structure of higher spin (3 P + 1 Ga at 2.18–2.30 Å, 2.4 Å from the core's middle), which in r²SCAN has 2 μB and lies 0.13 eV above the best. Each hybrid that ran at that charge takes the lower of the two, which in HSE06 is that structure.", "known_errors": "This kind of calculation missed its small check against measurements. In Si, r²SCAN binds neutral O 44% and neutral B 90% more strongly than measured, and neutral Au 53% more weakly, though measurements average over sites. A weaker check of sites, mostly against images of nitride alloys, passed with 9 of 10: in eight cases in GaN, AlN and diamond (four from one experiment) r²SCAN puts the solute on the observed side of the core, as its size alone would, and in GaN it picks the dislocation that gathers more Al, but not the one that gathers more Mg. Binding energies in other hosts, and the charge levels, are unchecked. In 15 repeats, a cell with 1.8 times the atoms changed r²SCAN's binding by 0.025 eV (3%) on average, and by up to 0.08 eV (20%) for a charged dopant in GaAs. In 5, a longer line changed it by 0.016 eV (1%) on average. In 29 random cases, two searches from different seeds, one twice as wide and neither with exchanges of atoms, gave main values within 0.05 eV in 25. For a vacancy and an interstitial in SiC they differed by 0.6 and 0.7 eV (19 and 66%). In 6 cases the energy at some charge differed by over 0.1 eV, so the other charges and the levels are less sure. On 67 bindings in 14 semiconductors, r²SCAN in VASP differed by 0.024 eV (2%) on average, and at most by 0.18 eV (43%), for Cu in InP. That leaves out five in which VASP ended in another spin state, and those in which it gave no value. In 58 tests of r²SCAN, PBEsol and RPBE on small cells, these settings gave forces within 0.5% of those at 600 eV with the default cores.", "charge": {"at_the_core": 0, "in_the_perfect_crystal": -1}, "binding_energy_eV": {"r²SCAN": 0.46, "HSE06": 0.55, "dielectric-dependent r²SCAN hybrid": 0.37}, "agreement": "All find attraction. They span 0.18 eV, or 39% of their mean size.", "by_charge": {"+1": {"r²SCAN at the core": "leaves holes in a band", "r²SCAN in the perfect crystal": "leaves holes in a band"}, "0": {"r²SCAN at the core": "3 P + 3 Ga at 2.25–2.80 Å, 1.0 μB", "r²SCAN in the perfect crystal": "4 P at 2.26 Å, 3.0 μB", "binding_eV": {"r²SCAN": 0.92, "HSE06": 1.29}}, "−1": {"r²SCAN at the core": "4 P at 2.16–2.25 Å, 0.0 μB", "r²SCAN in the perfect crystal": "4 P at 2.27 Å, 2.0 μB", "binding_eV": {"r²SCAN": 0.63, "HSE06": 0.35}}, "−2": {"r²SCAN at the core": "4 P + 1 Ga at 2.19–2.52 Å, 1.0 μB", "r²SCAN in the perfect crystal": "4 P at 2.22–2.25 Å, 1.0 μB", "binding_eV": {"r²SCAN": 1.01, "HSE06": 0.94}}, "−3": {"r²SCAN at the core": "3 P + 2 Ga at 2.19–2.67 Å, 0.0 μB, but not stable while the clean core is neutral, so the core itself may hold these carriers", "r²SCAN in the perfect crystal": "4 P at 2.17 Å, 0.0 μB"}}, "charge_levels": {"about": "Transitions between the charges that count, in eV above the perfect crystal's valence edge, so with no shallow, hydrogen-like ones. HSE06 has only the charges that r²SCAN makes stable, or nearly so, in or near its gap, at the core or in the crystal. The core's are given only within the window in which the clean core stays neutral, as judged by the clean array's bands and by opening or forming a bond to trap two carriers, with like trials of one. Here it's narrowed by a deeper trap, which separate runs found by relaxing a guest's charged form without the guest.", "r²SCAN": {"crystal's_gap": 1.85, "in_the_perfect_crystal": {"0/−1": 0.47, "−1/−2": 1.31}, "window": [0.22, 1.11], "at_the_core": {"0/−1": 0.76, "−1/−2": 0.93}, "binding_eV_with_the_Fermi_level_at_the_window's_ends": [0.92, 0.82]}, "HSE06": {"crystal's_gap": 2.23, "in_the_perfect_crystal": {"0/−1": 0.38, "−1/−2": 1.64}, "window": [0.28, 1.47], "at_the_core": {"0/−2": 1.18}, "binding_eV_with_the_Fermi_level_at_the_window's_ends": [1.29, 0.77]}}, "by_place": {"about": "r²SCAN's binding at each unlike place that it relaxed, with the charge 0 there and in the perfect crystal.", "columns": ["x from the core's middle (Å)", "y", "the clean site's volume (% over the crystal's)", "nearest atoms", "binding (eV)"], "rows": [[0.3, 0.8, 18.7, "3 P + 3 Ga at 2.25–2.80 Å, with 1 μB, for 3 in the crystal", 0.92], [2.3, 0.8, 0.0, "3 P + 1 Ga at 2.17–2.31 Å, with 1 μB, for 3 in the crystal", 0.76], [-1.5, 3.8, -6.7, "4 P at 2.17–2.22 Å, with 1 μB, for 3 in the crystal", 0.68], [-9.1, -8.9, 0.2, "4 P at 2.25–2.26 Å", 0.02, "between the dislocations"]]}, "structures_in_r²SCAN": {"about": "Of the main states. Atoms are given in Å from the guest, with z along the line, and at the core y normal to {111}. The crystal's nearest neighbours are 2.36 Å apart. A Löwdin charge depends on its basis, and suits only a comparison of the two places.", "clean_core": {"period_ang": 3.86, "in_7.71_ang_of_line": {"rings_of_3_4_5_or_7_atoms": {"5": 2, "7": 6}, "atoms_without_their_four_usual_neighbours": {"Ga bonded to 1 Ga and 2 P": 2, "Ga bonded to 1 Ga and 3 P": 2}}, "shortest_and_longest_bonds_ang": {"Ga–P": [2.28, 2.56], "Ga–Ga": [2.41, 2.41]}, "least_and_greatest_bond_angle_deg": [93, 143]}, "at_the_core": {"ang_from_the_core's_middle": 0.9, "side": "the extra half-plane's (compressed)", "clean_site's_Voronoi_volume_percent_over_the_crystal's": 18.7, "clean_site's_neighbours": {"Ga": 1, "P": 2}, "electron's_potential_energy_at_the_clean_site_over_the_far_atoms'_eV": -0.22, "nearest_atoms": "3 P + 3 Ga at 2.25–2.80 Å", "ang_off_its_site": 1.15, "host_atoms_that_moved_over_0.3_bonds": 0, "Lowdin_charge_e": 0.69, "moment_added_to_the_cell_muB": 1.0, "guest's_Hirshfeld_moment_muB": 0.68, "atoms": ["Ni 0.00 0.00 0.00", "P -0.68 2.13 0.16", "P -1.97 -0.85 0.72", "Ga 1.73 0.17 1.76", "P 2.48 -0.97 -0.19", "Ga -0.55 0.27 -2.62", "Ga 1.83 0.10 -2.12", "Ga 1.35 3.18 0.01", "Ga -3.46 -0.21 -1.13", "Ga -1.68 -3.22 1.08", "P 2.40 2.35 -1.92", "P 2.34 2.39 1.95", "Ga 1.98 -3.33 -0.46", "Ga -1.81 3.10 -1.65", "P -2.38 -1.00 -3.09", "Ga -1.79 2.99 2.07", "P -0.40 -3.99 -0.77", "Ga -3.36 -0.18 2.54"]}, "in_the_perfect_crystal": {"nearest_atoms": "4 P at 2.27 Å", "ang_off_its_site": 0.1, "host_atoms_that_moved_over_0.3_bonds": 0, "Lowdin_charge_e": 0.83, "moment_added_to_the_cell_muB": 2.0, "guest's_Hirshfeld_moment_muB": 1.23, "charge_correction_eV": 0.06, "atoms": ["Ni 0.00 0.00 0.00", "P 1.08 -0.78 1.83", "P -0.07 2.26 -0.14", "P -2.16 -0.71 -0.13", "P 0.98 -0.71 -1.92", "Ga -0.01 -0.01 3.75", "Ga -1.13 3.12 1.78", "Ga 3.28 -0.01 1.86", "Ga 2.12 3.12 -0.10", "Ga -3.33 0.01 1.78", "Ga 1.09 -3.11 1.87", "Ga -2.24 -3.06 -0.09", "Ga 3.23 0.00 -2.00", "Ga 1.06 -3.06 -2.00", "Ga -0.03 0.01 -3.91", "Ga -3.36 0.01 -2.00", "Ga -1.14 3.16 -2.00"]}}, "run_times": ["r²SCAN relaxation of the host alone in the dipole's cell, with a search for lower electronic states, in our DFT code (576 atoms): 45 s on one H100.", "a search of a defect's sites and shapes, with the learned potential PET-OMat, 2 runs (576 atoms): 99 to 320 s each on 16 vCPUs (AMD EPYC, Intel Xeon).", "r²SCAN relaxation of the defect in the dipole's cell, with a search for lower electronic states, in our DFT code, 25 runs (576 atoms): 83 to 249 s each on one H100.", "relaxations with a learned potential, and not DFT, 10 runs (576 atoms): 2 to 6 s each on one shared H100.", "r²SCAN relaxation of the host after the guest has left, in the dipole's cell, with a search for lower electronic states, in our DFT code, 5 runs (576 atoms): 46 to 54 s each on one H100.", "HSE06 single point of the defect in the dipole's cell, with a search for lower electronic states, in our DFT code, 5 runs (576 atoms): 144 to 512 s each on one H100.", "HSE06 single point of the host alone in the dipole's cell, with a search for lower electronic states, in our DFT code (576 atoms): 85 s on one H100.", "r²SCAN relaxation of carriers that the clean core traps, in the dipole's cell, with a search for lower electronic states, in our DFT code, 6 runs (576 atoms): 64 to 160 s each on one H100.", "HSE06 single point of carriers that the clean core traps, in the dipole's cell, with a search for lower electronic states, in our DFT code, 2 runs (576 atoms): 90 to 91 s each on one H100.", "dielectric-dependent r²SCAN hybrid single point of the defect in the dipole's cell, with a search for lower electronic states, in our DFT code (576 atoms): 169 s on one H100.", "dielectric-dependent r²SCAN hybrid single point of the host alone in the dipole's cell, with a search for lower electronic states, in our DFT code (576 atoms): 116 s on one H100.", "r²SCAN relaxation of the host alone in the perfect supercell, with a search for lower electronic states, in our DFT code (576 atoms): 35 s on one H200.", "r²SCAN relaxation of the defect in the perfect supercell, with a search for lower electronic states, in our DFT code, 5 runs (576 atoms): 70 to 116 s each on one H100.", "HSE06 single point of the defect in the perfect supercell, with a search for lower electronic states, in our DFT code, 4 runs (576 atoms): 140 to 396 s each on one H100.", "HSE06 single point of the host alone in the perfect supercell, with a search for lower electronic states, in our DFT code (576 atoms): 79 s on one H200.", "dielectric-dependent r²SCAN hybrid single point of the defect in the perfect supercell, with a search for lower electronic states, in our DFT code (576 atoms): 262 s on one H100.", "dielectric-dependent r²SCAN hybrid single point of the host alone in the perfect supercell, with a search for lower electronic states, in our DFT code (576 atoms): 112 s on one H200."]}